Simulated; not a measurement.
{"formula": "Sr2IrTaO6", "space_group": "Fm-3m", "property": "band gap under pressure", "method": {"name": "r²SCAN, from cells of slightly less and more volume with the shape and atoms relaxed, at 0 K", "program": "dft", "known_error": "In our tests of r²SCAN on nine mostly stiff crystals without moments, the gap's dE/d ln V was on average 1.0 eV from the measured one and its dE/dP 7 meV per GPa, though a soft crystal's error per GPa can be many times that."}, "notes": ["The slopes leave out spin–orbit coupling, which can change them.", "The remaining notes are on the crystal's structure and ground state.", "In our tests on compounds of Rh, Ir, Pd, Pt or Au with oxygen or a halogen, the gap in r²SCAN was typically 30 to 50% narrower than HSE06's, which may itself be too wide.", "With spin–orbit coupling a gap in r²SCAN is usually too narrow, so it needn't be nearer the real one than the gap without."], "values": {"gap_slope_with_pressure_meV_per_GPa": 24.0, "gap_slope_with_log_volume_eV": -4.73, "least_direct_gap_slope_with_log_volume_eV": -4.79, "hydrostatic_bulk_modulus_GPa": 197}, "structure": {"cell": {"a": 7.981}, "sites": [["Sr", "8c", 0.25, 0.25, 0.25], ["Ir", "4a", 0, 0, 0], ["Ta", "4b", 0.5, 0.5, 0.5], ["O", "24e", 0.2537, 0, 0]], "relaxed_in": "r²SCAN", "starting_structure": "a calculated one from the Alexandria database"}, "ground_state": {"method": "r²SCAN", "program": "dft", "energy_above_hull_meV_per_atom": 21, "band_gap_eV": 2.14, "band_gap_with_spin_orbit_eV": 2.01, "magnetic_order": "none"}, "notes_on_the_results": {"notes": ["With 2% less and more volume (steps of 0.02 in ln V), and the shape and atoms relaxed, the pressure changes by +4.13 and −3.76 GPa, which is a bulk modulus of 197 GPa.", "The r²SCAN gap changes by +96 meV when squeezed and by −93 meV when stretched, so dE/d ln V is −4.73 eV and dE/dP is 24.0 meV per GPa.", "The least direct gap changes by +97 meV when squeezed and by −94 meV when stretched, so its dE/d ln V is −4.79 eV and its dE/dP is 24.3 meV per GPa."]}, "run_times": {"this_property": ["r²SCAN relaxation in a fixed cell, 3 runs (10 atoms, 7×7×7 k-mesh): from 13 s (1 step) to 20 s (3 steps) on 4 vCPUs (Intel Xeon), summing to 52 s.", "r²SCAN single point with band energies, 3 runs (10 atoms, 4×4×4 k-mesh, bands at 23 k-points): 9 to 10 s each on 4 vCPUs (Intel Xeon), summing to 29 s.", "Together these used 5.4 vCPU-minutes."]}}